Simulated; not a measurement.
{"fragment": "SiIN(CH3)2", "formula": "SiC2H6NI", "face": "tetragonal MoSi₂(112)", "about": "Part of a network of reactions for the thermal atomic layer deposition of MoSi2 on itself. The slab was cut from the crystal at rev-vdW-DF2's lattice (a = 3.215, c = 7.867 Å), and is 8.3 Å thick, with its lowest 57% of atoms held and Si outermost. In rev-vdW-DF2 it had the lowest surface energy of 19 endings of 9 low-index faces that aren't polar, each in its smallest cell, at chemical potentials midway between those of the film's equilibria with its two neighbouring solids. In rev-vdW-DF2's tests of this slab with Cl, CO and an adatom, a finer k-mesh than the energies' moved an energy of adsorption by up to 0.02 eV (1.8%), a wider cell (where the site was the same) by 0.03 eV (2.3%), and more held layers by 0.09 eV (7.4%), where the percentages are of those energies' mean size. Its outer atoms shift off their symmetric places, in patterns that lie within 0.02 eV a cell of one another. The film is taken to be this form of the crystal, though it may grow in another, or be amorphous.", "method": "Plane-wave PAW DFT. rev-vdW-DF2 made the structures and vibrations, from starts that learned potentials proposed, and r²SCAN+rVV10, optB88-vdW and RPBE are single points on those structures. optB88-vdW is close kin to rev-vdW-DF2, so their agreement shows little, and RPBE has no dispersion, so it binds large fragments too weakly. A star marks what is adsorbed. Each fragment is alone in its cell on a clean face, where a film that grows is crowded and rough. Energies are electronic, with no zero-point energy unless they say so. The slab is Mo24Si60, with its lowest 48 atoms held, in a cell of 1.24 nm² by 25 Å, with a dipole correction. Its k-mesh is 2×2 shifted for structures and 3×3 for energies, which are extrapolated from a Gaussian smearing of 0.2 eV. Each energy had a search for lower electronic states. rev-vdW-DF2's also tested for a magnet, and the other methods have spin only where it found one. Free molecules and solids were relaxed in rev-vdW-DF2 too, in cells and meshes of their own, and each method has one cutoff for them and the slab. Atoms count as bonded within 1.22 times the sum of their covalent radii plus 0.1 Å, and hollows of different stacking aren't told apart. Wavenumbers are with the slab held still, so by the reduced mass the stretch of a bond to one of its atoms is too low, by up to about half where that atom is much the lighter.", "search": "The learned potential PET-MAD relaxed 112 starts, which were made by docking it at random sites. It then tried 96 changes to the lowest. Another learned potential relaxed 144 more starts. DFT relaxed 5 of the proposed structures.", "known_errors": ["Against 9 binding energies of H, O and small molecules on Ru, Rh and Ir, derived from measurements, the mean absolute error was 0.33 eV (29% of the mean size) in rev-vdW-DF2, 0.49 (43%) in r²SCAN+rVV10, 0.33 (29%) in optB88-vdW and 0.29 (25%) in RPBE. In rev-vdW-DF2, all of them were too strong. RPBE's error is mostly that of NH₃ and two alkanes, which it binds too weakly or not at all. In rev-vdW-DF2, 7 differences between them of over 0.2 eV (0.61 on average) were 25% off, and 100% had the right sign. So rev-vdW-DF2 missed our pass mark (0.2 eV and 25%, with differences under 50% off and 85% right in sign). Trends between faces are barely tested. No measured case had a halogen, a precursor or a large ligand, or was on Mo or a compound.", "A random 75 early fragments were searched again, about three times as hard and from another seed. In rev-vdW-DF2 that found a state over 0.1 eV lower (3% of a mean formation energy) in 6 of them, by at most 0.8 eV. The larger ones among them had had about 50 to 65 starts on PET-MAD, where later ones have 112."], "first_starts_that_became_something_else_on_PET-MAD": {"SiN(CH3)2* + I*": 14, "N(CH3)2* + I* + Si*": 4}, "formation_energy_eV": {"reaction": "2 CH4(g) + NH3(g) + SiH4(g) + HI(g) → SiIN(CH3)2* + 5 H2(g)", "rev-vdW-DF2": -0.62, "r²SCAN+rVV10": -0.48, "optB88-vdW": -0.61, "RPBE": 1.13, "range": "1.75 eV, 246% of their mean size (0.14 eV without RPBE)", "signs": "differ, but only by RPBE's"}, "in_rev-vdW-DF2": {"bonded": "N to 1 Si; Si to 1 Mo and 2 Si", "bonds_to_the_slab_Å": {"N5–Si(s)": [1.98], "Si10–Si(s)": [2.3, 2.66], "Si10–Mo(s)": [2.45]}, "own_bonds_Å": {"C1–N5": 1.49, "N5–C6": 1.48, "N5–Si10": 1.88, "Si10–I11": 2.51}, "bader_charge_e": -0.37, "bader_charges_e": {"C1": 0.28, "N5": -1.51, "C6": 0.28, "Si10": 0.87, "I11": -0.47}, "work_function_eV": {"clean": 4.58, "with_it": 3.98}, "d_band_centre_of_the_bonded_atoms_when_clean_eV": -0.28, "largest_move_of_a_slab_atom_Å": 0.67, "wavenumbers_cm-1": "28 38 81 96 144 174 205 218 239 268 336 348 406 470 530 879 1002 1073 1101 1142 1205 1380 1406 1419 1427 1439 1445 2930 2934 3004 3005 3014 3028", "poses_and_their_eV_above_it_on_the_structures_mesh": [["N to 1 Si; Si to 1 Mo and 2 Si", 0.0], ["N to 1 Si; Si to 1 Mo and 4 Si", 0.09], ["N to 1 Si; Si to 1 Mo and 3 Si", 0.17]], "structure_Å": "C1 0.00 0.00 2.76; H2 0.02 -0.51 3.73; H3 0.20 1.07 2.90; H4 -1.00 -0.12 2.31; N5 1.03 -0.59 1.87; C6 2.37 -0.52 2.51; H7 3.13 -0.90 1.82; H8 2.36 -1.12 3.43; H9 2.60 0.53 2.75; Si10 0.54 -2.23 1.09; I11 0.13 -3.77 3.03; Si(s) 0.97 0.18 0.05; Mo(s) -0.45 -1.82 -1.11; Si(s) 2.22 -2.79 -0.39"}, "doubts": ["Some of these results are doubtful; see the notes after them."], "notes_on_the_results": {"doubts": ["In DFT 1 of its 5 starts didn't stay whole, and the lowest of those became N(CH3)2* + I* + Si*, so this minimum may be a high and short-lived one, whose energy is no guide to how strongly the face binds it."]}, "run_times": ["a search for a fragment's poses with the learned potential PET-MAD (95 atoms): 834 s on 16 vCPUs (AMD EPYC).", "relaxations with a learned potential, and not DFT (95 atoms): 34 s on one shared H100.", "rev-vdW-DF2 relaxation of a slab, 6 runs (84 to 95 atoms): 23 to 492 s each on 16 vCPUs (AMD EPYC).", "rev-vdW-DF2 single point on a slab, with a search for lower electronic states, 4 runs (84 to 95 atoms): 16 to 385 s each on 16 vCPUs (AMD EPYC).", "r²SCAN+rVV10 single point on a slab, with a search for lower electronic states, 2 runs (84 to 95 atoms): 92 to 421 s each on 16 vCPUs (AMD EPYC, Intel Xeon).", "optB88-vdW single point on a slab, with a search for lower electronic states, 2 runs (84 to 95 atoms): 29 to 63 s each on 16 vCPUs (AMD EPYC).", "RPBE single point on a slab, with a search for lower electronic states, 2 runs (84 to 95 atoms): 41 to 52 s each on 16 vCPUs (AMD EPYC).", "rev-vdW-DF2 force constants of an adsorbate by finite differences in the DFT code, 2 runs (95 atoms): 445 to 668 s each on 16 vCPUs (AMD EPYC)."]}